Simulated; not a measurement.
{"formula": "MnRu3", "space_group": "Imm2", "property": "electric field gradients and quadrupole couplings", "method": {"name": "r²SCAN", "program": "dft", "known_error": "In our tests on 74 crystals, none a known magnet or with a U, 83 quadrupole couplings lay typically 10% from the measured ones, but small ones can be far off, and in four salts with nearly degenerate d orbitals Fe's Mössbauer splittings were mostly 1.6 to 3 times too large."}, "notes": ["The gradients are for atoms at rest. Vzz is the tensor's principal value of largest size. A coupling is the size of eQVzz/h, for the isotope's tabulated quadrupole moment Q (Stone, IAEA, INDC(NDS)-0833, 2021). A site's number counts its element's sites in the structure's order.", "The gradients are those of the magnetic state, whose order, uneven filling of the orbitals or slight distortion can give a site a gradient or an asymmetry that the structure's symmetry forbids. Where it makes a site's atoms differ, the largest is given. An NQR line leaves out the hyperfine field of that order, which would split it.", "The remaining notes are on the crystal's structure and ground state.", "r²SCAN can give a metal moments that are too large, or that the real one lacks, and can choose the wrong order."], "caution": "Some of these results are doubtful; see the notes after them.", "structure": {"cell": {"a": 2.707, "b": 8.554, "c": 4.631}, "sites": [["Mn", "2a", 0, 0, 0], ["Ru", "2b", 0, 0.5, -0.0028], ["Ru", "4d", 0, 0.2484, 0.6638]], "relaxed_in": "r²SCAN", "starting_structure": "a calculated one from the Alexandria database"}, "values": {"sites": {"Mn": {"Vzz_1e21_V_per_m2": 1.99, "asymmetry": 0.73, "Vzz_axis": "at 65° to its shortest bond (to Ru)", "isotope": "55Mn", "quadrupole_coupling_size_MHz": 15.8, "highest_NQR_line_MHz": 4.38}, "Ru1": {"Vzz_1e21_V_per_m2": 2.34, "asymmetry": 0.53, "isotope": "101Ru", "quadrupole_coupling_size_MHz": 26.1, "highest_NQR_line_MHz": 7.45}, "Ru2": {"Vzz_1e21_V_per_m2": 1.29, "asymmetry": 0.1, "isotope": "101Ru", "quadrupole_coupling_size_MHz": 14.3, "highest_NQR_line_MHz": 4.29}}}, "ground_state": {"method": "r²SCAN", "program": "dft", "energy_above_hull_meV_per_atom": 36, "magnetic_order": "antiferromagnetic"}, "notes_on_the_results": {"notes": ["By Löwdin's projections, Mn's d orbitals hold 5.59 electrons, and dxy + dx²−y² − (dxz + dyz)/2 − dz² is +0.03, with z along the axis of Vzz. These counts move charge from anions to cations, so they compare only between sites with like neighbours, and to about 0.03 electron. A positive imbalance makes Vzz more positive, but uneven p orbitals, which aren't counted, often outweigh it.", "At Ru1 and Ru2, a coarser mesh of k-points may change the gradient by up to a quarter, or by 0.04 × 10²¹ V/m² where it is small.", "The remaining notes are on the crystal's structure and ground state.", "In its magnetic order, a distortion shifts atoms by up to 0.02 Å, which is averaged out in the structure that is given."]}, "run_times": {"this_property": ["r²SCAN single point with electric field gradients, 2 runs (8 atoms, spin-polarised): 93 s (2,028 k-points) and 3.0 min (3,840 k-points) on 16 vCPUs (Intel Xeon).", "r²SCAN single point (8 atoms, 900 k-points, spin-polarised): 1.9 min on 16 vCPUs (Intel Xeon).", "Together these used 1.7 vCPU-hours."]}}